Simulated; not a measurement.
{"formula": "Be(H2PO2)2", "space_group": "P4_12_12", "property": "electronic permittivity and Born charges", "method": {"name": "HSE06 perturbation theory, with the ions held, on the structure from r²SCAN+rVV10", "program": "dft", "known_error": "In our tests of HSE06 on 19 crystals without moments, the electronic permittivity was typically 2% from the measured one, and at worst 35% too low, but no tested crystal was molecular or hydrogen-bonded."}, "notes": ["The indices and the reflectance, at normal incidence, hold well below the gap and above the vibrations, and the polarisability is by Clausius and Mossotti's relation. A single permittivity is a mean over directions, and the single index and the reflectance follow from the mean electronic permittivity. The principal indices are listed lowest first, and the birefringence is their spread.", "Tensors have x along a and y in the plane of a and b, and a Born tensor is that of the atom at its site's listed position, with a row for each direction of the field. An element's sites are numbered in the structure's order.", "The structure's stability wasn't tested in HSE06.", "The remaining notes are on the crystal's structure and ground state.", "The gap in r²SCAN+rVV10 is typically 20 to 30% too narrow, by our tests."], "structure": {"cell": {"a": 4.998, "c": 19.024}, "sites": [["Be", "4a", 0.01, 0.01, 0], ["H", "8b", 0.0075, 0.1623, 0.1851], ["H", "8b", 0.018, 0.4378, 0.3543], ["P", "8b", 0.0036, 0.4411, 0.1752], ["O", "8b", 0.0565, 0.2197, 0.9362], ["O", "8b", 0.0617, 0.7113, 0.9715]], "relaxed_in": "r²SCAN+rVV10", "starting_structure": "a measured one from the Crystallography Open Database"}, "values": {"electronic_permittivity": 2.41, "refractive_index": 1.55, "principal_refractive_indices": [1.54, 1.558, 1.558], "birefringence": 0.018, "reflectance_below_the_gap": 0.047, "electronic_polarisability_Å3_per_formula_unit": 9.06, "electronic_permittivity_tensor": [[2.43, 0, 0], [0, 2.43, 0], [0, 0, 2.37]], "born_charges_e": [{"site": "Be", "mean": 2.09, "tensor": [[2.14, 0.01, 0.27], [0.01, 2.14, -0.27], [-0.16, 0.16, 1.98]]}, {"site": "H1", "mean": -0.19, "tensor": [[-0.2, -0.03, 0.01], [-0.02, -0.22, 0.04], [0, -0.01, -0.16]]}, {"site": "H2", "mean": -0.18, "tensor": [[-0.15, -0.01, -0.02], [-0.02, -0.19, -0.02], [-0.04, -0.01, -0.18]]}, {"site": "P", "mean": 2.44, "tensor": [[3.23, 0.01, -0.36], [0.03, 1.98, 0.29], [-0.27, 0.4, 2.12]]}, {"site": "O1", "mean": -1.54, "tensor": [[-1.14, 0.35, 0.01], [0.35, -2.19, 0.53], [0.05, 0.37, -1.29]]}, {"site": "O2", "mean": -1.58, "tensor": [[-1.14, -0.26, -0.25], [-0.34, -2.11, -0.71], [-0.2, -0.69, -1.48]]}]}, "ground_state": {"method": "r²SCAN+rVV10", "program": "dft", "energy_above_hull_meV_per_atom": 32, "magnetic_order": "none"}, "notes_on_the_results": {"notes": ["The remaining notes are on the crystal's structure and ground state.", "Its volume ends 6% smaller than in the measured structure from which it began. The calculation leaves out thermal and zero-point expansion."]}, "run_times": {"this_property": ["HSE06 single point (44 atoms, 9 k-points): 15 s on 16 vCPUs (AMD EPYC).", "HSE06 DFPT permittivity and Born charges with their ground state (44 atoms, 9 k-points, further k-points of its own for the field's response): 42 s on 32 vCPUs (AMD EPYC).", "Together these used 26 vCPU-minutes."]}}